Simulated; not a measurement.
{"formula": "CaAu2F8", "space_group": "I422", "property": "relaxed structure and formation energy", "method": {"name": "r²SCAN", "program": "our DFT code", "known_error": "On oxides and halides in our tests, it missed measured formation enthalpies by 0.07 eV per atom and volumes by 1% on average. Its competing phases and elements may have used any of our builds. Put on one zero, their energies agreed within 0.13 meV per atom in nine of ten, but about one magnetic run in fifty ended in another state."}, "notes": ["A learned potential took the relaxation's first steps, and DFT finished it. No distortion of lower symmetry was looked for, except any that an order of spins or orbitals brings, so the crystal may be unstable against one.", "The values with spin–orbit coupling rest on a further run, with no atom moved. All the others leave it out. In our tests on six compounds, our DFT code and VASP differed by 0.01 eV per atom on average in the coupling's effect on the formation energy.", "The hull is built from a list of measured and predicted phases of these elements, in the same method. Most of those were relaxed by a learned potential and then loosely by DFT, which in a few left the potential's cell as it was.", "In our tests the cohesive energies of 22 transition metals missed by 0.4 eV per atom on average, and a compound carries its elements' errors in proportion.", "The formation energy is relative to fcc Ca, fcc Au and F₂ molecules.", "In our tests on compounds of Rh, Ir, Pd, Pt or Au with oxygen or a halogen, the gap in r²SCAN was typically 30 to 50% narrower than HSE06's, which may itself be too wide."], "structure": {"cell": {"a": 5.62, "c": 10.505}, "sites": [["Ca", "2a", 0, 0, 0], ["Au", "4d", 0, 0.5, 0.25], ["F", "16k", 0.1642, 0.3173, 0.8793]], "relaxed_in": "r²SCAN", "before_relaxation": {"source": "a calculated one, made by putting other elements into a structure from the Materials Project or the Crystallography Open Database and relaxing it with the learned potential PET-OMat", "space_group": "I422", "cell": {"a": 5.697, "c": 10.759}, "sites": [["Ca", "2a", 0, 0, 0], ["Au", "4d", 0, 0.5, 0.25], ["F", "16k", 0.1623, 0.3176, 0.8785]]}}, "values": {"formation_energy_eV_per_atom": -2.059, "energy_above_hull_meV_per_atom": 15, "cohesive_energy_eV_per_atom": 3.51, "band_gap_eV": 2.54, "gap_is_direct": true, "least_direct_gap_eV": 2.54, "density_g_per_cm3": 5.87, "volume_Å3_per_atom": 15.08, "magnetic_order": "none", "formation_energy_with_spin_orbit_eV_per_atom": -2.08, "band_gap_with_spin_orbit_eV": 2.48, "least_direct_gap_with_spin_orbit_eV": 2.48, "dimensions_of_bonding": 3, "is_polar": false, "nearest_neighbours_Å": {"Au–F": 1.94, "Ca–F": 2.37}, "neighbours": {"Ca": "8 F at 2.37 Å [CaF₈ square antiprism]", "Au": "4 F at 1.94 Å [AuF₄ square]", "F": "1 Au at 1.94 Å and 1 Ca at 2.37 Å"}, "shortest_distances_of_other_pairs_Å": {"Ca–Au": 3.85, "Au–Au": 3.97}, "lowest_mixture_of_other_formulas": [{"formula": "AuF3", "space_group": "P6_122", "share_of_atoms": 0.727, "formation_energy_eV_per_atom": -1.152, "structure_is_from": "the Materials Project"}, {"formula": "CaF2", "space_group": "Fm-3m", "share_of_atoms": 0.273, "formation_energy_eV_per_atom": -4.245, "structure_is_from": "the Materials Project"}], "energy_above_that_mixture_meV_per_atom": -63}, "notes_on_the_results": {"notes": ["Through its 8 F, Ca shares corners with 8 Au. Through its 4 F, Au shares corners with 4 Ca.", "The crystal lies 15 meV per atom above another structure of this formula, one built by analogy with a form of CdAu₂F₈, in space group P4/mcc. That structure has a formation energy of −2.074 eV per atom and 16.1 Å³ per atom, and is listed with 22 atoms in its primitive cell. On its own mesh of k-points, that structure's gap is 2.6 eV in r²SCAN.", "The relaxed crystal is itself among the listed phases, one built by analogy with a form of CaCu₂F₈.", "No moments survive from a start with parallel spins.", "The band gap is direct, at the zone-boundary point k = (0.5, 0.5, 0). Here k is in the reciprocal axes of the conventional cell."]}, "run_times": {"relaxation_and_ground_state": ["The learned potential PET-MAD, first guess at the structure, which DFT may not use (11 atoms): 14 s on 4 vCPUs (AMD EPYC).", "Our DFT code, r²SCAN single point, 3 runs (11 atoms): from 9 s (32 k-points) to 19 s (245 k-points) on 4 vCPUs, summing to 41 s.", "Our DFT code, r²SCAN relaxation (11 atoms, 75 k-points, 6 steps): 9 s on 4 vCPUs (AMD EPYC).", "Our DFT code, r²SCAN single point with band energies, 3 runs (11 atoms, 75 k-points): from 8 s (bands at 12 k-points) to 15 s (bands at 19 k-points) on 4 vCPUs (AMD EPYC), summing to 37 s.", "Our DFT code, r²SCAN+SOC single point with band energies (11 atoms, 32 k-points, bands at 7 k-points): 21 s on 4 vCPUs (AMD EPYC).", "Together these used 8.1 vCPU-minutes."]}}